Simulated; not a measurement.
{"formula": "KBiP2Se6", "space_group": "P2_1", "property": "spin–orbit splittings at the band edges", "method": {"name": "r²SCAN with spin–orbit coupling", "program": "dft", "known_error": "In our tests on 11 semiconductors with no atom heavier than tellurium, r²SCAN's split-off energies were typically 5% under the measured ones (in Carrier and Wei, arXiv:cond-mat/0403409), while its gaps are usually too narrow, and its spin splittings have had only one test against measurement (Sakano et al., arXiv:1205.3005)."}, "notes": ["The bands, and so the gap, were made self-consistent with spin–orbit coupling, with no atom moved.", "Coordinates of k are in the reciprocal axes of the conventional cell.", "The remaining notes are on the crystal's structure and ground state.", "Without spin–orbit coupling, the gap in r²SCAN+rVV10 of a compound of Pb, Bi or Po can be far wider than the real one, as it is in PbTe and Bi₂Te₃.", "With spin–orbit coupling a gap in r²SCAN+rVV10 is usually too narrow, so it needn't be nearer the real one than the gap without."], "values": {"r²SCAN_gap_without_the_coupling_eV": 2.06, "r²SCAN_gap_with_the_coupling_eV": 1.41, "valence_top_at": "near k = (0.4, 0, −0.02)", "conduction_bottom_at": "near k = (0.29, 0, −0.46)", "valence_spin_splitting_meV": 36, "valence_spin_splitting_coefficient_α_eV_Å": 0.23, "conduction_spin_splitting_meV": 150}, "structure": {"cell": {"a": 6.931, "b": 7.632, "c": 10.211, "beta": 91.35}, "sites": [["K", "2a", 0.1958, 0, 0.4968], ["Bi", "2a", 0.2898, 0.763, 0.9788], ["P", "2a", 0.1898, 0.2887, 0.8215], ["P", "2a", 0.3017, 0.5095, 0.6975], ["Se", "2a", 0.0777, 0.6939, 0.2652], ["Se", "2a", 0.0853, 0.7149, 0.7261], ["Se", "2a", 0.1463, 0.41, 0.0177], ["Se", "2a", 0.3353, 0.4206, 0.5021], ["Se", "2a", 0.4268, 0.0945, 0.8228], ["Se", "2a", 0.4373, 0.1003, 0.1904]], "relaxed_in": "r²SCAN+rVV10", "starting_structure": "a measured one from the Crystallography Open Database"}, "ground_state": {"method": "r²SCAN+rVV10", "program": "dft", "energy_above_hull_meV_per_atom": 0, "magnetic_order": "none"}, "notes_on_the_results": {"notes": ["Without the coupling, neither edge is a threefold level that lies clear of the other bands, so no split-off energy is given.", "Spins at the valence edge: the band's two branches lie 36 meV apart. The edge lies 0.096 Å⁻¹ from the zone-boundary point k = (0.5, 0, 0), where time reversal makes them meet, and 7.9 meV higher than the band there. Near that point they part by 2αk, with a linear coefficient α of 0.23 eV Å roughly along [1 0 0] and next to nothing across it. The spins keep mostly to one axis, along [2 0 −3]. Their component along it makes up 100% of their squared length, with each direction of k weighted by its splitting squared. Rashba's pattern makes up 36% of the spins' squared length, with the same weights.", "Spins at the conduction edge: the band's two branches lie 149 meV apart. The edge lies 0.190 Å⁻¹ from the zone-boundary point k = (0.5, 0, −0.5), where time reversal makes them meet, and 97 meV lower than the band there. The mean of the two branches is lower at the edge too, and without the coupling the edge already lies 0.21 Å⁻¹ from that point. So it has been moved by something besides the splitting, and no linear coefficient describes it. Close to that point the band's branches part by 2αk, with α of 0.70 eV Å roughly along [1 0 0] and next to nothing across it, which doesn't count as the edge's."]}, "run_times": {"this_property": ["r²SCAN single point (20 atoms, 24 k-points): 24 s on 4 vCPUs (AMD EPYC).", "r²SCAN single point (20 atoms, 72 k-points): 24 s on 16 vCPUs (AMD EPYC).", "r²SCAN single point with band energies, 2 runs (20 atoms, 24 k-points): 22 s (bands at 28 k-points) and 31 s (bands at 55 k-points) on 16 vCPUs (AMD EPYC).", "r²SCAN+SOC single point with band energies (20 atoms, 24 k-points, with a search for the band edges over many further k-points): 2.7 min on 16 vCPUs (AMD EPYC).", "Together these used 65 vCPU-minutes."]}}